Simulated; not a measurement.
{"formula": "LaBN2", "space_group": "P-1", "property": "phonon spectrum", "method": {"name": "harmonic phonons by finite displacements in r²SCAN", "program": "The DFT code for the forces and phonopy 4.13 for the interpolation, with our own scripts for the force constants and sums", "known_error": "In our tests of r²SCAN on insulators without moments, the highest optical frequency at Γ, without any longitudinal shift, was typically 1.3% from the measured one (91 crystals) and the entropy at 298 K 1.2% (62), with nine in ten within about 6 and 4%, but one soft polar mode was 30% too low."}, "notes": ["The force constants are from frozen waves at 8 distinct wavevectors, on a superlattice that is at least 13 Å across.", "The LO–TO splitting is from Born charges and ε∞ found by perturbation theory with r²SCAN.", "The optical frequencies at Γ are without the shift of the longitudinal modes.", "The sums over the modes are given whether or not the crystal survives to each temperature, and leave out anharmonicity and thermal expansion.", "An instability between the calculated wavevectors could be missed, as could a weak one to a uniform strain.", "The Debye temperature is that of a Debye spectrum with the same mean frequency, and can lie far from the usual one, which rests on the sound waves.", "The dispersion's lines are in the reciprocal axes of the conventional cell, and run from Γ up to the wave that doubles the primitive cell. A point with * is interpolated, which is least sure for the lowest branches, and can make a real mode imaginary. At ζ = 0 the longitudinal modes have their shift for that direction.", "Wavevectors q are in the reciprocal axes of the conventional cell.", "The remaining notes are on the crystal's structure and ground state.", "The gap in r²SCAN is typically 20 to 30% too narrow, by our tests."], "values": {"has_imaginary_modes": false, "highest_frequency_cm-1": 1276, "optical_frequencies_at_gamma_cm-1": [71, 94, 96, 107, 109, 112, 116, 120, 128, 131, 141, 153, 169, 172, 194, 199, 200, 215, 231, 238, 240, 245, 254, 260, 265, 283, 286, 304, 306, 314, 319, 324, 384, 453, 462, 479, 482, 512, 514, 521, 525, 626, 637, 684, 685, 698, 704, 712, 717, 745, 752, 800, 802, 912, 914, 918, 929, 1036, 1039, 1105, 1105, 1113, 1127, 1131, 1139, 1144, 1148, 1207, 1215], "highest_longitudinal_frequency_at_gamma_cm-1": 1276, "frequencies_at_zone_boundary_cm-1": {"q = (0, 1/2, 0)": [49, 73, 77, 85, 95, 105, 110, 112, 115, 124, 128, 128, 138, 145, 153, 155, 168, 172, 192, 208, 219, 226, 234, 235, 253, 254, 263, 279, 283, 290, 303, 311, 320, 332, 370, 383, 448, 465, 475, 490, 509, 509, 525, 536, 623, 640, 683, 687, 698, 704, 711, 714, 751, 757, 801, 801, 914, 914, 923, 927, 1037, 1040, 1109, 1110, 1123, 1126, 1142, 1143, 1149, 1150, 1216, 1230], "q = (0, 1/2, 1/2)": [52, 67, 82, 96, 101, 101, 109, 113, 120, 125, 130, 136, 141, 145, 149, 152, 167, 184, 206, 207, 222, 228, 229, 240, 254, 270, 270, 277, 284, 286, 295, 301, 330, 336, 344, 350, 457, 458, 473, 474, 518, 522, 534, 549, 638, 646, 675, 678, 700, 704, 712, 715, 750, 753, 797, 799, 912, 912, 915, 920, 1038, 1039, 1110, 1110, 1123, 1137, 1144, 1150, 1172, 1185, 1195, 1202], "q = (1/2, 1/2, 0)": [54, 68, 79, 88, 94, 94, 99, 99, 112, 116, 125, 134, 136, 137, 151, 158, 183, 187, 204, 212, 217, 232, 236, 238, 251, 258, 260, 275, 281, 285, 294, 305, 320, 337, 368, 386, 462, 463, 470, 484, 509, 512, 522, 552, 624, 626, 677, 680, 699, 705, 714, 717, 750, 753, 802, 804, 913, 920, 924, 926, 1036, 1038, 1096, 1108, 1113, 1117, 1141, 1146, 1160, 1166, 1213, 1222], "q = (1/2, 0, 0)": [57, 77, 85, 87, 92, 99, 105, 109, 113, 116, 121, 127, 137, 141, 146, 161, 175, 193, 205, 212, 219, 224, 233, 237, 245, 254, 260, 272, 276, 291, 295, 312, 313, 319, 342, 386, 456, 467, 473, 487, 504, 510, 542, 552, 624, 624, 679, 682, 699, 704, 711, 712, 745, 753, 797, 806, 914, 919, 920, 930, 1037, 1038, 1098, 1112, 1118, 1124, 1142, 1147, 1157, 1170, 1219, 1260], "q = (0, 0, 1/2)": [60, 63, 77, 80, 92, 96, 105, 108, 123, 123, 129, 131, 139, 139, 155, 170, 179, 183, 186, 202, 217, 228, 234, 243, 255, 255, 269, 270, 293, 303, 307, 309, 328, 332, 356, 362, 453, 459, 473, 478, 512, 522, 522, 533, 640, 643, 679, 685, 700, 702, 713, 716, 746, 753, 799, 801, 911, 913, 924, 924, 1039, 1044, 1104, 1108, 1118, 1126, 1147, 1151, 1155, 1185, 1203, 1240], "q = (1/2, 1/2, 1/2)": [65, 67, 88, 89, 102, 104, 108, 114, 117, 119, 131, 131, 137, 152, 163, 166, 174, 181, 200, 208, 226, 227, 234, 240, 246, 249, 266, 274, 291, 292, 301, 304, 317, 332, 357, 363, 459, 464, 467, 474, 511, 518, 534, 540, 636, 640, 673, 677, 701, 705, 713, 716, 749, 751, 798, 803, 913, 914, 922, 932, 1040, 1040, 1095, 1097, 1120, 1135, 1142, 1143, 1176, 1185, 1208, 1212], "q = (1/2, 0, 1/2)": [65, 79, 91, 91, 99, 103, 105, 106, 118, 119, 123, 134, 140, 142, 157, 159, 180, 190, 195, 204, 214, 231, 233, 239, 251, 256, 272, 273, 277, 295, 298, 303, 307, 312, 349, 354, 460, 462, 469, 476, 526, 528, 546, 547, 636, 637, 669, 672, 700, 702, 711, 713, 746, 752, 798, 802, 911, 916, 918, 924, 1037, 1038, 1098, 1101, 1131, 1138, 1142, 1150, 1188, 1194, 1205, 1212]}, "dispersion_cm-1": {"(ζ, 0, 0)": {"ζ = 0": [0, 0, 0, 71, 94, 96, 108, 109, 112, 116, 120, 129, 131, 141, 155, 169, 172, 194, 199, 201, 215, 231, 240, 240, 254, 258, 265, 282, 286, 304, 306, 314, 319, 324, 347, 384, 453, 463, 479, 495, 513, 514, 521, 526, 626, 637, 684, 685, 698, 704, 711, 717, 745, 752, 800, 802, 912, 915, 927, 929, 1037, 1039, 1105, 1113, 1113, 1129, 1139, 1139, 1148, 1192, 1207, 1271], "ζ = 1/4*": [37, 49, 74, 85, 96, 99, 103, 108, 110, 112, 117, 127, 137, 138, 160, 162, 169, 192, 204, 206, 219, 227, 237, 244, 246, 257, 263, 270, 289, 295, 303, 308, 315, 330, 338, 383, 456, 463, 472, 494, 508, 515, 525, 548, 623, 633, 681, 683, 699, 704, 711, 715, 745, 752, 798, 804, 913, 917, 924, 928, 1037, 1039, 1103, 1110, 1115, 1127, 1141, 1142, 1150, 1183, 1213, 1266], "ζ = 1/2": [57, 77, 85, 87, 92, 99, 105, 109, 113, 116, 121, 127, 137, 141, 146, 161, 175, 193, 205, 212, 219, 224, 233, 237, 245, 254, 260, 272, 276, 291, 295, 312, 313, 319, 342, 386, 456, 467, 473, 487, 504, 510, 542, 552, 624, 624, 679, 682, 699, 704, 711, 712, 745, 753, 797, 806, 914, 919, 920, 930, 1037, 1038, 1098, 1112, 1118, 1124, 1142, 1147, 1157, 1170, 1219, 1260]}, "(0, ζ, 0)": {"ζ = 0": [0, 0, 0, 71, 94, 96, 107, 109, 112, 116, 120, 128, 131, 141, 153, 169, 184, 195, 199, 215, 218, 231, 239, 240, 254, 256, 265, 277, 286, 293, 306, 314, 319, 321, 382, 389, 453, 462, 479, 488, 513, 514, 521, 528, 626, 637, 684, 685, 699, 704, 711, 717, 752, 756, 802, 802, 912, 914, 923, 929, 1036, 1039, 1105, 1113, 1113, 1127, 1139, 1139, 1148, 1150, 1207, 1243], "ζ = 1/4*": [38, 47, 64, 85, 93, 96, 106, 110, 114, 117, 123, 126, 133, 141, 154, 166, 174, 190, 194, 216, 219, 224, 238, 241, 252, 257, 266, 276, 280, 292, 305, 312, 319, 330, 377, 386, 450, 464, 477, 489, 510, 513, 522, 532, 624, 639, 683, 687, 698, 704, 712, 715, 751, 757, 801, 802, 913, 914, 923, 928, 1036, 1040, 1107, 1112, 1118, 1128, 1136, 1144, 1148, 1151, 1209, 1239], "ζ = 1/2": [49, 73, 77, 85, 95, 105, 110, 112, 115, 124, 128, 128, 138, 145, 153, 155, 168, 172, 192, 208, 219, 226, 234, 235, 253, 254, 263, 279, 283, 290, 303, 311, 320, 332, 370, 383, 448, 465, 475, 490, 509, 509, 525, 536, 623, 640, 683, 687, 698, 704, 711, 714, 751, 757, 801, 801, 914, 914, 923, 927, 1037, 1040, 1109, 1110, 1123, 1126, 1142, 1143, 1149, 1150, 1216, 1230]}, "(0, 0, ζ)": {"ζ = 0": [0, 0, 0, 71, 95, 96, 107, 109, 112, 116, 120, 131, 132, 141, 153, 169, 173, 194, 199, 202, 215, 231, 240, 240, 254, 258, 265, 282, 286, 298, 306, 314, 319, 324, 368, 384, 453, 473, 479, 484, 513, 514, 521, 526, 626, 637, 684, 685, 698, 704, 711, 717, 746, 752, 800, 802, 912, 914, 926, 929, 1039, 1040, 1105, 1113, 1118, 1127, 1139, 1139, 1148, 1191, 1207, 1244], "ζ = 1/4*": [34, 43, 65, 79, 93, 100, 102, 107, 112, 117, 125, 131, 136, 141, 156, 170, 174, 188, 194, 202, 216, 230, 236, 241, 253, 259, 266, 275, 291, 301, 309, 311, 322, 327, 361, 375, 453, 467, 473, 482, 515, 518, 523, 527, 633, 640, 680, 686, 699, 703, 712, 716, 746, 752, 800, 802, 911, 916, 923, 927, 1039, 1042, 1104, 1109, 1118, 1127, 1143, 1145, 1152, 1189, 1205, 1242], "ζ = 1/2": [60, 63, 77, 80, 92, 96, 105, 108, 123, 123, 129, 131, 139, 139, 155, 170, 179, 183, 186, 202, 217, 228, 234, 243, 255, 255, 269, 270, 293, 303, 307, 309, 328, 332, 356, 362, 453, 459, 473, 478, 512, 522, 522, 533, 640, 643, 679, 685, 700, 702, 713, 716, 746, 753, 799, 801, 911, 913, 924, 924, 1039, 1044, 1104, 1108, 1118, 1126, 1147, 1151, 1155, 1185, 1203, 1240]}}, "density_of_states": {"bin_width_cm-1": 100, "percent_of_modes": [8, 18, 17, 8, 6, 6, 7, 9, 2, 6, 3, 10, 3]}, "mean_frequency_cm-1": 512, "mean_frequency_by_element_cm-1": {"La": 133, "B": 820, "N": 548}, "debye_temperature_of_the_mean_frequency_K": 983, "widest_gap_cm-1": 105, "branch_groups": [{"branches": 36, "range_cm-1": [0, 399], "kinetic_energy_percent": {"La": 50, "N": 43}}, {"branches": 4, "range_cm-1": [447, 498], "kinetic_energy_percent": {"N": 96}}, {"branches": 4, "range_cm-1": [504, 555], "kinetic_energy_percent": {"N": 77, "B": 22}}, {"branches": 2, "range_cm-1": [621, 646], "kinetic_energy_percent": {"N": 70, "B": 30}}, {"branches": 2, "range_cm-1": [669, 688], "kinetic_energy_percent": {"N": 72, "B": 27}}, {"branches": 4, "range_cm-1": [698, 717], "kinetic_energy_percent": {"B": 79, "N": 21}}, {"branches": 2, "range_cm-1": [745, 760], "kinetic_energy_percent": {"B": 60, "N": 40}}, {"branches": 2, "range_cm-1": [797, 806], "kinetic_energy_percent": {"N": 80, "B": 20}}, {"branches": 4, "range_cm-1": [911, 932], "kinetic_energy_percent": {"N": 87, "B": 13}}, {"branches": 2, "range_cm-1": [1036, 1044], "kinetic_energy_percent": {"B": 56, "N": 44}}, {"branches": 10, "range_cm-1": [1094, 1276], "kinetic_energy_percent": {"B": 67, "N": 33}}], "zero_point_energy_meV_per_atom": 95.3, "vibrational_free_energy_meV_per_atom": {"50 K": 95, "100 K": 94, "200 K": 85, "298 K": 71, "600 K": -4, "1000 K": -154}, "vibrational_entropy_J_per_K_mol_atoms": {"50 K": 1.3, "100 K": 4.7, "200 K": 11.3, "298 K": 16.9, "600 K": 30.0, "1000 K": 41.4}, "isochoric_heat_capacity_J_per_K_mol_atoms": {"50 K": 2.9, "100 K": 7.0, "200 K": 12.3, "298 K": 15.7, "600 K": 21.2, "1000 K": 23.4}, "isochoric_specific_heat_at_298_K_J_per_g_K": 0.354, "mean_on_site_force_constant_N_per_m": {"La": 178, "B": 494, "N": 327}, "rms_displacement_along_one_axis_at_298_K_Å": {"La": 0.071, "B": 0.071, "N": 0.082}, "rms_displacement_along_one_axis_at_0_K_Å": {"La": 0.033, "B": 0.051, "N": 0.056}, "rms_displacement_by_axis_at_298_K_Å": {"La": {"a": 0.074, "b": 0.077, "c": 0.067}, "B": {"a": 0.071, "b": 0.079, "c": 0.065}, "N": {"a": 0.081, "b": 0.098, "c": 0.071}}}, "structure": {"cell": {"a": 6.613, "b": 6.929, "c": 7.817, "alpha": 105.95, "beta": 90.6, "gamma": 115.89}, "sites": [["La", "2i", 0.0332, 0.2826, 0.0782], ["La", "2i", 0.0394, 0.2852, 0.5627], ["La", "2i", 0.4436, 0.1629, 0.7979], ["B", "2i", 0.2342, 0.0809, 0.2744], ["B", "2i", 0.3984, 0.7095, 0.8269], ["B", "2i", 0.3987, 0.7215, 0.5143], ["N", "2i", 0.0125, 0.0169, 0.7516], ["N", "2i", 0.2625, 0.5909, 0.3402], ["N", "2i", 0.2665, 0.5548, 0.9212], ["N", "2i", 0.2723, 0.7149, 0.6709], ["N", "2i", 0.3535, 0.1401, 0.4559], ["N", "2i", 0.356, 0.1314, 0.1218]], "relaxed_in": "r²SCAN", "starting_structure": "a measured one from the Crystallography Open Database"}, "ground_state": {"method": "r²SCAN", "program": "dft", "energy_above_hull_meV_per_atom": 0, "magnetic_order": "none"}, "notes_on_the_results": {"notes": ["The zone's boundary is listed only where a wave doubles the cell. The softest mode there has 86% of its kinetic energy on La. La moves furthest.", "The remaining notes are on the crystal's structure and ground state.", "An estimate puts this formula's other structure higher. It rests on a stored DFT result in the DFT code's r²SCAN+rVV10, shifted by a fit to the scale of the DFT code's r²SCAN. Only the shift depends on a structure that a learned potential relaxed."]}, "run_times": {"this_property": ["r²SCAN single point, 334 runs: from 13 s (24 atoms, 4×4×4 k-mesh) to 55 s (48 atoms, 32 k-points) on 16 vCPUs (AMD EPYC), summing to 2.8 h.", "r²SCAN DFPT permittivity and Born charges with their ground state (24 atoms, 48 k-points, further k-points of its own for the field's response): 24 s on 16 vCPUs (AMD EPYC).", "phonopy, phonon spectrum and thermal properties from given force constants (24 atoms): 13 s on 4 vCPUs (AMD EPYC).", "phonopy, phonon density of states from given force constants (24 atoms): 6 s on 4 vCPUs (AMD EPYC).", "phonopy, phonon dispersion from given force constants (24 atoms): 2 s on 4 vCPUs (AMD EPYC).", "Together these used 45 vCPU-hours."]}}